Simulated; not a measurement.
{"formula": "EuMgNi2Ge2", "space_group": "P-3m1", "property": "magnetic ground state among collinear orders", "method": {"name": "r²SCAN", "program": "dft", "known_error": "On compounds whose moments are Eu's in our tests, it told rightly whether a magnet has a net moment or is an antiferromagnet in 40 of 65, gave a net moment to 25 of the 51 antiferromagnets, and gave moments to all 6 that have no magnetic order. Its competing phases and elements may have used any of our builds. Put on one zero, their energies agreed within 0.13 meV per atom in nine of ten, but about one magnetic run in fifty ended in another state."}, "notes": ["The moments are spins alone, and a site's is that within a sphere whose radius is about 0.4 of its atom's shortest bond.", "r²SCAN puts Eu's filled 4f levels too high, which narrows the gap of a compound of divalent Eu or closes it, and its volume can be 5% too small. It also binds trivalent Eu too weakly, by about 0.6 eV for each Eu atom beyond its usual error, in our test against measurement.", "r²SCAN can choose the wrong magnetic order in a metal."], "caution": "Some of these results are doubtful; see the notes after them.", "structure": {"cell": {"a": 4.148, "c": 7.008}, "sites": [["Eu", "1a", 0, 0, 0], ["Mg", "1b", 0, 0, 0.5], ["Ni", "2d", "1/3", "2/3", 0.362], ["Ge", "2d", "1/3", "2/3", 0.7122]], "relaxed_in": "r²SCAN", "starting_structure": "a guess, made by putting other elements into another crystal's structure, and relaxing or resizing it with learned potentials"}, "values": {"magnetic_order": "antiferromagnetic", "kind_of_order_is_decided_in_this_method": true, "net_moment_μB_per_formula_unit": 0.0, "site_moments_μB": {"Eu": [6.75, -6.75]}, "list_of_orders": [{"order": "the ground state's order (spins opposed in 2/3 of the Eu–Eu pairs at 4.15 Å, all at 7.01 Å and 2/3 at 7.18 Å)", "energy_meV_per_magnetic_atom": -11.2}, {"order": "spins opposed in 2/3 of the Eu–Eu pairs at 4.15 Å, all at 7.01 Å and 1/3 at 7.18 Å", "energy_meV_per_magnetic_atom": -8.7}, {"order": "spins opposed in 2/3 of the Eu–Eu pairs at 4.15 Å, none at 7.01 Å and 1/3 at 7.18 Å", "energy_meV_per_magnetic_atom": -5.9}, {"order": "spins opposed in 2/3 of the Eu–Eu pairs at 4.15 Å, none at 7.01 Å and 2/3 at 7.18 Å", "energy_meV_per_magnetic_atom": -5.0}, {"order": "parallel spins", "energy_meV_per_magnetic_atom": 0}]}, "ground_state": {"method": "r²SCAN", "program": "dft", "energy_above_hull_meV_per_atom": 5}, "notes_on_the_results": {"notes": ["By their coarse meshes of k-points, the list's energies can be several meV off.", "Spins are opposed in 2/3 of the Eu–Eu pairs at 4.15 Å. The spins form alternating (011) layers, 3.2 Å apart.", "This is the lowest state found from six collinear starts. The list's distances and energies, per Eu, are from rougher runs with fewer k-points, on the structure relaxed from parallel spins. With the full k-points, and relaxed only where that promised a gain, this state lies 10.9 meV per Eu below parallel spins. Relaxing this order promised next to no gain, so its structure is the one to which the parallel start relaxed. The list leaves out further states, from −2.3 up."]}}